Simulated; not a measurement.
{"formula": "ZnInGaSe2S2", "space_group": "P1", "property": "dielectric response", "method": {"name": "r²SCAN perturbation theory, at 0 K", "program": "dft", "known_error": "In our tests against measurements, in r²SCAN, electronic permittivities of main-group and closed-shell compounds were typically 4% too high (65 crystals), and static ones under 20 were 4% off (85, mostly measured at room temperature)."}, "notes": ["The indices and the reflectance, at normal incidence, hold well below the gap and above the vibrations, and the polarisability is by Clausius and Mossotti's relation. A single permittivity is a mean over directions, and the single index and the reflectance follow from the mean electronic permittivity. The principal indices are listed lowest first, and the birefringence is their spread.", "Tensors have x along a and y in the plane of a and b, and a Born tensor is that of the atom at its site's listed position, with a row for each direction of the field. An element's sites are numbered in the structure's order.", "The listed frequencies are harmonic, at Γ and transverse, with each degenerate set given once. Stability away from Γ wasn't calculated.", "The static permittivity is for a cell that keeps its shape, so it leaves out any part from a piezoelectric strain.", "The remaining notes are on the crystal's structure and ground state.", "The gap in r²SCAN is typically 20 to 30% too narrow, by our tests."], "values": {"static_permittivity": 9.39, "electronic_permittivity": 6.03, "ionic_permittivity": 3.37, "refractive_index": 2.45, "principal_refractive_indices": [2.437, 2.455, 2.471], "birefringence": 0.034, "reflectance_below_the_gap": 0.177, "electronic_polarisability_Å3_per_formula_unit": 25.6, "static_permittivity_tensor": [[9.21, -0.01, 0.08], [-0.01, 9.32, 0.29], [0.08, 0.29, 9.64]], "electronic_permittivity_tensor": [[5.95, 0.01, 0.03], [0.01, 6.03, -0.02], [0.03, -0.02, 6.1]], "born_charges_e": [{"site": "Zn", "mean": 2.08, "tensor": [[2.15, 0.32, -0.04], [-0.33, 2.18, 0.01], [-0.08, 0, 1.9]]}, {"site": "In", "mean": 2.86, "tensor": [[2.92, -0.47, 0.05], [0.47, 2.94, 0.02], [0.09, 0.02, 2.73]]}, {"site": "Ga", "mean": 2.62, "tensor": [[2.4, 0.22, 0], [-0.23, 2.39, 0], [0.02, 0.09, 3.06]]}, {"site": "Se1", "mean": -1.71, "tensor": [[-1.75, 0.31, -0.4], [0.36, -1.64, -0.47], [-0.47, -0.52, -1.74]]}, {"site": "Se2", "mean": -1.72, "tensor": [[-1.62, -0.35, 0.34], [-0.31, -1.78, -0.43], [0.4, -0.47, -1.75]]}, {"site": "S1", "mean": -2.07, "tensor": [[-1.99, -0.37, -0.49], [-0.35, -2.11, 0.5], [-0.47, 0.51, -2.1]]}, {"site": "S2", "mean": -2.06, "tensor": [[-2.11, 0.34, 0.53], [0.39, -1.97, 0.36], [0.51, 0.38, -2.11]]}], "infrared_active_frequencies_cm-1": [81, 83, 85, 104, 106, 144, 166, 196, 202, 212, 217, 234, 243, 246, 297, 315, 333, 338], "permittivity_that_each_adds": [0.21, 0.27, 0.11, 0.0, 0.01, 0.34, 0.02, 0.26, 0.2, 0.02, 0.39, 0.32, 0.14, 0.11, 0.37, 0.28, 0.27, 0.04], "other_optical_frequencies_cm-1": [], "highest_polar_longitudinal_frequency_cm-1": 363}, "structure": {"cell": {"a": 5.621, "b": 5.655, "c": 6.658, "alpha": 114.23, "beta": 114.99, "gamma": 89.98}, "sites": [["Zn", "1a", 0, 0, 0], ["In", "1a", 0.5017, 0.485, 0.0029], ["Ga", "1a", 0.7406, 0.2396, 0.5015], ["Se", "1a", 0.105, 0.6188, 0.7211], ["Se", "1a", 0.9079, 0.8836, 0.2812], ["S", "1a", 0.3746, 0.3548, 0.2643], ["S", "1a", 0.6311, 0.1052, 0.7382]], "relaxed_in": "r²SCAN", "starting_structure": "a calculated one from the Open Quantum Materials Database"}, "ground_state": {"method": "r²SCAN", "program": "dft", "energy_above_hull_meV_per_atom": 18, "magnetic_order": "none"}, "notes_on_the_results": {"notes": ["Of the 3.37 that the ions add to the mean permittivity, 0.39 comes from the vibration at 217 cm⁻¹ (kinetic energy 64% Se and 29% In), 0.37 from that at 297 cm⁻¹ (87% S) and 0.34 from that at 144 cm⁻¹ (46% Ga, 30% S and 17% Se). The lowest vibration that adds 0.1 or more is at 81 cm⁻¹ (40% Se, 27% In and 15% Zn), and adds 0.21. The polar vibrations' mean frequency, weighted by what each adds and taken over inverse squares, is 153 cm⁻¹.", "The lowest optical vibration's kinetic energy is 40% Se, 27% In and 15% Zn, and the highest one's 88% S and 11% Ga."]}, "run_times": {"this_property": ["r²SCAN DFPT Γ-point phonons, permittivity and Born charges with their ground state (7 atoms, 100 k-points, 144-point k-mesh for the field's response in a reduced basis): 6.2 min on 16 vCPUs (AMD EPYC)."]}}